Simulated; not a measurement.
{"formula": "In2SnO5", "space_group": "Cmcm", "property": "point defect", "of": {"defect": "In vacancy"}, "method": {"name": "r²SCAN supercell at one k-point, searched from several starting structures in PBEsol, corrected for its size, and set against HSE06's band edges", "program": "VASP 6.6.1, with our DFT code for the band edges and the permittivity, and pydefect 0.10.1 for the correction"}, "notes": ["Charges from +3 to −3 were calculated, in a supercell of 80 atoms whose images lie 10.5 Å apart. There, at one mean-value k-point, away from Γ, VASP relaxed 59 defect structures with PBEsol, and then, with r²SCAN, the best at each charge that the defect held. A relaxation stops, often at its first step in the second functional, once it is predicted to gain under 4 meV more in the first or 8 meV in the second, and that gain is counted. One that runs out of steps may have up to 50 meV left. The size correction (after Kumagai and Oba) uses a static permittivity of 8.4 to 12.8 by axis.", "At a charge of −1 or above, the vacancy's holes can bond the anions around it in many ways. So further starting structures brought those anions together, or moved one towards the empty site. The most promising new structures, if any, were also relaxed in r²SCAN, and count where it finds them clearly lower. A still lower one isn't ruled out.", "The remaining notes are on the crystal's structure and ground state.", "The gap of an oxide of Zn, Cd, In or tetravalent Sn in r²SCAN is often half the real one."], "caution": "Some of these results are doubtful; see the notes after them.", "structure": {"cell": {"a": 4.019, "b": 10.726, "c": 10.5}, "sites": [["Sn", "4c", 0, 0.182, 0.25], ["In", "8f", 0, 0.1379, 0.5668], ["O", "4c", 0, 0.7451, 0.25], ["O", "8f", 0, 0.0503, 0.1158], ["O", "8f", 0, 0.2995, 0.0866]], "relaxed_in": "r²SCAN", "starting_structure": "a guess, made by putting other elements into a known structure and scaling its cell"}, "values": {"host_band_gap_eV": 2.92, "stable_charges": [2, 1, 0, -2, -3], "further_charges_may_be_stable": true, "transition_levels": [{"charges": "+2/+1", "above_valence_band_eV": 0.82, "below_conduction_band_eV": 2.1}, {"charges": "+1/0", "above_valence_band_eV": 1.68, "below_conduction_band_eV": 1.24}, {"charges": "0/-2", "above_valence_band_eV": 1.77, "below_conduction_band_eV": 1.15}, {"charges": "-2/-3", "above_valence_band_eV": 2.51, "below_conduction_band_eV": 0.41}], "formation_energy_with_fermi_level_at_valence_band_top_eV": {"+2": 3.46, "+1": 4.28, "0": 5.96, "-1": 7.8, "-2": 9.5, "-3": 12.01}, "formation_energy_with_fermi_level_in_mid_gap_eV": 5.74, "growth_for_these_energies": {"favours_the_defect": "most", "chemical_potentials_from_elements_at_0_K_eV": {"In": -2.98}, "in_equilibrium_with": ["the phases into which the crystal would decompose, in its place", "O₂ gas at 1000 K and 1 bar", "solid In₂O₃ from the Materials Project"]}, "opposite_growth": {"chemical_potentials_from_elements_at_0_K_eV": {"In": -0.42}, "in_equilibrium_with": ["the phases into which the crystal would decompose, in its place", "elemental Sn", "solid In₂O₃ from the Materials Project", "solid SnO₂ from the Materials Project"], "adds_to_formation_energy_eV": 2.56}, "unpaired_electrons": {"+2": 1, "+1": 2, "0": 1, "-2": 1, "-3": 0}, "capture_of_a_carrier": {"charge_before": 0, "captures": "hole", "zero_phonon_line_eV": 1.68, "relaxation_energy_eV": 0.98, "mean_phonon_energy_meV": 59, "huang_rhys_factor": 16.5, "classical_barrier_to_nonradiative_capture_eV": 0.13, "emission_peak_if_radiative_eV": 0.7, "emission_width_at_300_K_eV": 0.63}}, "ground_state": {"method": "r²SCAN", "program": "our DFT code", "energy_above_hull_meV_per_atom": 58, "magnetic_order": "none"}, "notes_on_the_results": {"notes": ["Aligned by the mean electrostatic potential, HSE06's valence-band top lies 0.70 eV below r²SCAN's, and its conduction-band bottom 0.23 eV above r²SCAN's, whose gap is 2.00 eV with the supercell's settings. These values leave out spin–orbit coupling, which hardly changes the ground state's gap. Unless it is said below, a deep level stays put while those edges move, so its depth changes by that edge's shift.", "The level (0/−2) takes more than one electron at once, but there the charge −1 lies 0.07 eV higher, so near that a negative U isn't shown.", "At a charge of −3, its 6 nearest O (at first 2.08 to 2.37 Å away) move by up to 0.5 Å outwards. At a charge of −2, with one unpaired electron and 67% of the atoms' spin on one O, its 6 nearest O (at first 2.08 to 2.37 Å away) move by up to 0.4 Å outwards. At a charge of 0, with one unpaired electron and 70% of the atoms' spin on one O, one O atom nearby moves 1.7 Å, and then has 1 O at 1.37 Å. At a charge of +1, with two unpaired electrons and 79% of the atoms' spin on two O, one O atom nearby moves 1.8 Å towards the site, and then has 1 O at 1.27 Å. At a charge of +2, with one unpaired electron and 75% of the atoms' spin on three O, one O atom nearby moves 1.9 Å, into the empty site, and then has 2 O at 1.36 to 1.45 Å.", "At a charge of +3 it or the atoms near it can rearrange, but the best such structure that was found misses being stable by 0.05 eV where it comes nearest: one O atom nearby moves 1.8 Å, into the empty site, and then has 2 O at 1.35 to 1.44 Å.", "These energies put the crystal 58 meV per atom above its competing phases of other formulas, so it is taken as level with them, which narrows the chemical potentials' range or fixes them.", "At a charge of 0 the defect can capture a hole from the valence-band top, which frees 1.68 eV. The atoms then move, by 3.2 amu^½ Å in mass-weighted distance, and give 0.98 eV to phonons, so the emission peaks at 0.70 eV. Of that relaxation, 0.27 eV is the correction for the cell's size, mostly for the ions' polarisation beyond it. The motion and its forces are only those within the cell. By the forces that set off that motion, the phonons' mean energy is 59 meV, and so the Huang–Rhys factor is 17. That makes the band 0.57 eV wide at half its height in the cold, and 0.63 eV at 300 K. The two states' parabolas cross 0.13 eV up, which is the classical barrier to capture without light. Any error in HSE06's gap passes into these energies. Stiff modes rule the phonons' mean energy, so the Huang–Rhys factor is a lower bound. The hole is taken from its band's edge, though by this method it first traps itself in this crystal, by 0.49 eV, which would lower the zero-phonon line by as much. In our tests in GaN, this method's emission peaks were 0.15 to 0.9 eV too low.", "With the Fermi level at the valence-band top, Sn on In's site and a distant vacancy of Sn together cost 1.7 eV less, so there this vacancy may turn into such a pair.", "These numbers aren't settled, and are only for information. With the Fermi level at the valence-band top, the formation energy came out at 3.51 eV at a charge of +3.", "O₂ is taken as no richer than at 1000 K and 1 bar, and all else is at 0 K. No growth is in equilibrium with so unstable a crystal. Its own atoms' chemical potentials are on average 0.06 eV higher than those that are used, and one element's may be many times that, which would shift the formation energies, but not the levels.", "The size correction reaches 2.4 eV, so the energy at a charge of −3 is less sure. Each charge's spin was chosen at a k-point that splits degenerate levels, and in PBEsol unless another came close there, so a higher one may be the true one. Only the nearest neighbours are listed, so longer bonds may be left out. HSE06 often makes so wide a gap too narrow, by a few tenths of an eV or, in the widest, by over 2 eV, so levels may lie further from one edge or both than is given, and one just inside the true gap may be missed. The edges' error also passes into the formation energies of charged states, and of those with a shallow or localised carrier."], "on_the_method": {"known_error": "This sort of defect wasn't checked systematically, but donors' levels deeper than 0.1 eV were 0.4 eV from measured ones on average, and anion vacancies' 0.6 eV; formation energies were 0.5 eV off for Schottky and Frenkel pairs, nearly all in halides, and a like calculation of neutral oxygen vacancies was 0.8 eV off."}}, "run_times": {"this_property": ["Our DFT code, r²SCAN single point (16 atoms, 48 k-points): 8 s on 4 vCPUs (AMD EPYC).", "Our DFT code, HSE06 single point with band energies (16 atoms, 81 k-points, bands at 3 k-points): 2.0 min on 16 vCPUs (AMD EPYC).", "Our DFT code, r²SCAN single point with band energies (16 atoms, 96 k-points, bands at 4 k-points): 9 s on 4 vCPUs (AMD EPYC).", "Our DFT code, r²SCAN DFPT Γ-point phonons, permittivity and Born charges with their ground state (16 atoms, 80 k-points, further k-points of its own for the field's response): 72 s on 16 vCPUs (AMD EPYC).", "pydefect, finite-size charge corrections, 64 runs: 2 to 3 s each on 4 vCPUs (AMD EPYC), summing to 2.6 min.", "Its runs, timed or not, include those on the perfect crystal, and any on an element, but not those behind its hull of competing phases."]}}